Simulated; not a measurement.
{"formula": "BaInSn", "space_group": "P6_3/mmc", "property": "orbital make-up of the electronic states", "method": {"name": "r²SCAN, with Löwdin's projections of the states", "program": "our DFT code", "known_error": "In our tests on 61 crystals, our DFT code and VASP agreed within 0.05 eV on a centre and 1 point on a share nine times in ten, but another choice of orbitals often changes a share by 10 to 60% of itself, and typically moves a centre by 0.1 eV, or by 0.3 for an early metal's d and 0.7 for a metal's p."}, "notes": ["Our DFT code projects the states on free atoms' orbitals, made orthogonal by Löwdin's method, and our own script averages over energy, so counts and shares are approximate.", "A shell's centre is the mean energy of the middle 80% of its filled states, over all its element's atoms, and its marks are the means around their 10% and 90% points. Its count includes its share of the bonds, so a formally empty shell has one too.", "Energies are from the Fermi level, and states are counted down to −17 eV. A shell may have gaps between its marks, so its centre is a mean and needn't be a level. Weight in a distant band can pull a mark far out, and the centre too.", "Densities of states are of both spins, and are converged to about 5%, except beside narrow peaks and in dips. Those at the Fermi level are averaged over about 0.1 eV, so beside a steep edge they take in its tail.", "The rest of the states lies in shells that aren't named, such as most elements' outer s, or in no orbital, as between the atoms. Most metals' empty p shells aren't projected on, so their neighbours' counts and shares take in part of that weight.", "The empty d shell of Ba is projected on for the shares, and not for the counts.", "The d shell of Ba is wide enough to take in part of the neighbours' states, so its weight at the Fermi level can be too high.", "These states are calculated without spin–orbit coupling, which would split Ba 5p, In 5p and Sn 5p."], "values": {"filled_shells": {"Ba 5p": {"electrons_per_atom": 6.0, "centre_eV": -14.19, "lower_mark_eV": -14.4, "upper_mark_eV": -13.7}, "In 5s": {"electrons_per_atom": 1.3, "centre_eV": -5.84, "lower_mark_eV": -8.5, "upper_mark_eV": -3.0}, "In 5p": {"electrons_per_atom": 2.3, "centre_eV": -2.83, "lower_mark_eV": -8.7, "upper_mark_eV": -1.1}, "Sn 5s": {"electrons_per_atom": 1.5, "centre_eV": -7.48, "lower_mark_eV": -8.6, "upper_mark_eV": -4.0}, "Sn 5p": {"electrons_per_atom": 3.3, "centre_eV": -2.23, "lower_mark_eV": -5.7, "upper_mark_eV": -1.0}}, "states_at_the_fermi_level_per_eV_per_atom": 0.21, "mean_states_per_eV_per_atom_in_ranges_from_the_fermi_level": {"−1.5 to 0 eV": 0.41, "−0.3 to 0 eV": 0.12, "0 to 0.3 eV": 0.4, "0 to 1.5 eV": 0.51}, "shares_at_the_fermi_level_percent": {"Ba 5d": 40, "In 5p": 25, "Sn 5p": 17, "In 5s": 10, "Sn 5s": 3, "the rest": 5}, "states_at_the_fermi_level_per_eV_per_atom_of_its_element": {"Ba 5d": 0.26, "In 5s": 0.063, "In 5p": 0.16, "Sn 5s": 0.018, "Sn 5p": 0.11}}, "structure": {"cell": {"a": 4.917, "c": 20.05}, "sites": [["Ba", "2a", 0, 0, 0], ["Ba", "2b", 0, 0, 0.25], ["In", "4f", "1/3", "2/3", 0.1535], ["Sn", "4f", "1/3", "2/3", 0.6124]], "relaxed_in": "r²SCAN", "starting_structure": "a calculated one from the Open Quantum Materials Database"}, "ground_state": {"method": "r²SCAN", "program": "our DFT code", "energy_above_hull_meV_per_atom": 0, "magnetic_order": "none"}, "notes_on_the_results": {"notes": ["Within 1.5 eV of the Fermi level the density of states, per eV and atom and averaged over about 0.1 eV, is highest (1.37) at the lower end of that range. Within 1.5 eV of the Fermi level it is lowest (0.12) at −0.15 eV."]}, "run_times": {"this_property": ["Our DFT code, r²SCAN single point with density of states, 2 runs (12 atoms, 192 k-points, 1,024-point k-mesh for the density of states): 27 to 30 s each on 16 vCPUs (AMD EPYC).", "Of these, the runs added for the analysis of the shells (methods run: r²SCAN) used 8.0 vCPU-minutes.", "Of these, the runs added for the analysis of the Fermi level (methods run: r²SCAN) used 7.2 vCPU-minutes.", "A calculation may also rest on runs that weren't added for it."]}}